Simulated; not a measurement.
{"formula": "C12H14O2S", "space_group": "P-1", "property": "band gap", "method": {"name": "HSE06, without phonons or spin–orbit coupling, but for the values that name the coupling", "program": "dft", "known_error": "In our tests on crystals of molecules or rare-gas atoms, HSE06's gap was 2 to 4.6 eV narrower than our G₀W₀'s and 3.8 narrower than one measured band gap, though 0.3 above one edge of absorption."}, "notes": ["HSE06's band edges were sought on its k-mesh, at points where the ground state's bands lie at or near their edges, and where its own levels pointed to a narrower gap. So a place that symmetry doesn't fix is usually taken from those bands, and is only rough.", "Coordinates of k are in the reciprocal axes of the conventional cell."], "values": {"band_gap_eV": 4.41, "gap_type": "indirect", "valence_top_at": "zone-boundary point k = (0.5, 0, −0.5)", "conduction_bottom_at": "near k = (0.01, 0.44, 0.22)", "least_direct_gap_eV": 4.5, "least_direct_gap_at": "near k = (0.33, 0.22, 0.17)", "band_gap_with_spin_orbit_eV": 4.41}, "structure": {"cell": {"a": 7.868, "b": 8.568, "c": 8.653, "alpha": 97.72, "beta": 108.37, "gamma": 106.48}, "sites": [["C", "2i", 0.0092, 0.295, -0.0013], ["C", "2i", 0.0202, 0.832, 0.7728], ["C", "2i", 0.0749, 0.2978, 0.1701], ["C", "2i", 0.1493, 0.8342, 0.1193], ["C", "2i", 0.1793, 0.9632, 0.8889], ["C", "2i", 0.1976, 0.5501, 0.4161], ["C", "2i", 0.2386, 0.9608, 0.0587], ["C", "2i", 0.2463, 0.4421, 0.2925], ["C", "2i", 0.3126, 0.1164, 0.884], ["C", "2i", 0.3098, 0.0449, 0.5671], ["C", "2i", 0.3991, 0.6477, 0.8794], ["C", "2i", 0.437, 0.1941, 0.0453], ["H", "2i", 0.0294, 0.1714, 0.3601], ["H", "2i", 0.085, 0.3957, 0.9555], ["H", "2i", 0.0865, 0.5969, 0.3506], ["H", "2i", 0.1467, 0.4776, 0.4971], ["H", "2i", 0.1951, 0.8358, 0.2515], ["H", "2i", 0.1696, 0.9462, 0.5201], ["H", "2i", 0.2667, 0.6716, 0.8222], ["H", "2i", 0.3121, 0.52, 0.2222], ["H", "2i", 0.3237, 0.6584, 0.4966], ["H", "2i", 0.3332, 0.0985, 0.4649], ["H", "2i", 0.3536, 0.3934, 0.3633], ["H", "2i", 0.3843, 0.5802, 0.9752], ["H", "2i", 0.4233, -0.0019, 0.6255], ["H", "2i", 0.4173, 0.5681, 0.7807], ["O", "2i", 0.131, 0.2422, 0.6476], ["O", "2i", 0.3949, 0.1013, 0.1535], ["S", "2i", 0.3174, 0.2144, 0.7196]], "relaxed_in": "r²SCAN+rVV10", "starting_structure": "a measured one from the Crystallography Open Database"}, "ground_state": {"method": "r²SCAN+rVV10", "program": "dft", "energy_above_hull_meV_per_atom": 175, "band_gap_eV": 3.66, "magnetic_order": "none"}, "notes_on_the_results": {"notes": ["Spin–orbit coupling doesn't change the gap in r²SCAN on this structure, and so is taken not to change HSE06's.", "The remaining notes are on the crystal's structure and ground state.", "Its volume ends 6% smaller than in the measured structure from which it began. The calculation leaves out thermal and zero-point expansion."]}, "run_times": {"this_property": ["HSE06 single point with band energies (58 atoms, 12 k-points, bands at 8 k-points): 24 s on 16 vCPUs (AMD EPYC).", "r²SCAN single point, 2 runs (58 atoms): 11 s (3×3×3 k-mesh) and 13 s (80 k-points) on 16 vCPUs.", "r²SCAN single point with band energies, 3 runs (58 atoms, 3×3×3 k-mesh): from 10 s (bands at 15 k-points) to 20 s (bands at 107 k-points) on 16 vCPUs, summing to 47 s.", "r²SCAN+SOC single point with band energies (58 atoms, 3×3×3 k-mesh, with a search for the band edges over many further k-points): 32 s on 16 vCPUs (Intel Xeon).", "Together these used 34 vCPU-minutes.", "Of these, the runs added for a study of the band edges with spin–orbit coupling (methods run: r²SCAN, r²SCAN+SOC) used 27 vCPU-minutes.", "A calculation may also rest on runs that weren't added for it."]}}